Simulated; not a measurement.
{"formula": "Ra2Cu2ThSe5", "space_group": "C2/m", "property": "relaxed structure and formation energy", "method": {"name": "r²SCAN+rVV10", "program": "our DFT code", "known_error": "On compounds with a large volume per atom in our tests, it missed measured formation enthalpies by 0.06 eV per atom and volumes by 1.7% on average."}, "notes": ["A learned potential took the relaxation's first steps, and DFT finished it. No distortion of lower symmetry was looked for, except any that an order of spins or orbitals brings, so the crystal may be unstable against one.", "The values with spin–orbit coupling rest on a further run, with no atom moved. All the others leave it out. In our tests on ThN and ThTe, the coupling raised the formation energy by 0.01 eV per atom in our DFT code, but by 0.06 and 0.03 in VASP.", "The hull is built from a list of measured and predicted phases of these elements, in the same method. Most of those were relaxed by a learned potential and then loosely by DFT, which in a few left the potential's cell as it was.", "In our tests the cohesive energies of 22 transition metals missed by 0.4 eV per atom on average, and a compound carries its elements' errors in proportion.", "In our tests the cohesive energies of Th to Cm missed by up to 1 eV per atom.", "A label such as Se1 counts that element's sites, in the structure's order.", "The formation energy is relative to bcc Ra, fcc Cu, fcc Th and trigonal Se.", "Our list of phases has no other structure of this formula, so none was compared.", "Nearly all the compounds of Ra from which the hull is built are copies of like elements' compounds, so a missing competing phase is likelier than usual.", "r²SCAN+rVV10 puts Cu's and Ag's filled d levels too high, so such a compound's gap is typically 0.6 to 1.1 eV too narrow, and can close."], "values": {"formation_energy_eV_per_atom": -1.634, "energy_above_hull_meV_per_atom": 0, "cohesive_energy_eV_per_atom": 4.78, "band_gap_eV": 0.91, "gap_is_direct": false, "least_direct_gap_eV": 1.04, "density_g_per_cm3": 7.3, "volume_Å3_per_atom": 27.42, "magnetic_order": "none", "formation_energy_with_spin_orbit_eV_per_atom": -1.632, "band_gap_with_spin_orbit_eV": 0.87, "least_direct_gap_with_spin_orbit_eV": 1.03, "dimensions_of_bonding": 3, "is_polar": false, "nearest_neighbours_Å": {"Cu–Se": 2.44, "Th–Se": 2.88, "Ra–Se": 3.25}, "neighbours": {"Ra": "8 Se at 3.25 to 3.58 Å", "Cu": "4 Se (1 at 2.44, 1 at 2.46 and 2 at 2.50 Å) and 2 Th at 3.39 Å [CuSe₄ tetrahedron, angles 104 to 118°]", "Th": "6 Se (2 at 2.88 and 4 at 2.95 Å) and 4 Cu at 3.39 Å [ThSe₆ octahedron, angles 87 to 93°]", "Se1": "2 Cu at 2.44 Å (180° apart) and 4 Ra at 3.25 Å", "Se2": "2 Cu at 2.50 Å (118° apart), 1 Th at 2.88 Å and 3 Ra (2 at 3.39 and 1 at 3.55 Å)", "Se3": "1 Cu at 2.46 Å, 2 Th at 2.95 Å and 3 Ra (1 at 3.57 and 2 at 3.58 Å)"}, "shortest_distances_of_other_pairs_Å": {"Ra–Cu": 3.88}, "lowest_mixture_of_other_formulas": [{"formula": "Ra2Cu4ThSe6", "space_group": "P2_1/c", "share_of_atoms": 0.65, "formation_energy_eV_per_atom": -1.301, "structure_is_by_analogy": true}, {"formula": "Ra4ThSe6", "space_group": "R-3c", "share_of_atoms": 0.236, "formation_energy_eV_per_atom": -2.225, "structure_is_by_analogy": true}, {"formula": "RaTh2Se5", "space_group": "P2_1/c", "share_of_atoms": 0.114, "formation_energy_eV_per_atom": -2.164, "structure_is_by_analogy": true}], "energy_above_that_mixture_meV_per_atom": -17}, "structure": {"cell": {"a": 14.402, "b": 4.297, "c": 9.813, "beta": 115.41}, "sites": [["Ra", "4i", 0.1772, 0, 0.6943], ["Cu", "4i", 0.4511, 0, 0.7096], ["Th", "2a", 0, 0, 0], ["Se", "2d", 0, 0.5, 0.5], ["Se", "4i", 0.1434, 0, 0.3136], ["Se", "4i", 0.3837, 0, 0.0636]], "relaxed_in": "r²SCAN+rVV10", "before_relaxation": {"source": "a guess, made by putting other elements into a structure that learned potentials had estimated from like compounds, and scaling its cell", "space_group": "C2/m", "cell": {"a": 14.586, "b": 4.383, "c": 9.975, "beta": 115.74}, "sites": [["Ra", "4i", 0.1752, 0, 0.6995], ["Cu", "4i", 0.448, 0, 0.7076], ["Th", "2a", 0, 0, 0], ["Se", "2d", 0, 0.5, 0.5], ["Se", "4i", 0.1467, 0, 0.3089], ["Se", "4i", 0.3846, 0, 0.0637]]}}, "notes_on_the_results": {"notes": ["Through its 8 Se, Ra shares faces with 2 Ra, edges with 5 Ra, 5 Cu and 3 Th, and corners with 2 Ra, 3 Cu and 3 Th. Through its 4 Se, Cu shares edges with 5 Ra and 2 Th, and corners with 3 Ra and 3 Cu (Cu–Se–Cu 118 to 180°). Through its 6 Se, Th shares edges with 6 Ra, 4 Cu and 2 Th, and corners with 6 Ra.", "The relaxed crystal is itself among the listed phases, one built by analogy with a form of Ba₂Cu₂ThSe₅.", "Radium and thorium have no stable isotopes, so this crystal is radioactive.", "No moments survive from a start with parallel spins.", "The band gap is indirect, from Γ to the zone-boundary point k = (1, 0, 0). The least direct gap lies at the zone-boundary point k = (1, 0, 0). Here k is in the reciprocal axes of the conventional cell."]}, "run_times": {"relaxation_and_ground_state": ["The learned potential PET-MAD, first guess at the structure, which DFT may not use (10 atoms): 14 s on 4 vCPUs (AMD EPYC).", "Our DFT code, r²SCAN+rVV10 single point, 2 runs (10 atoms): 44 s (48 k-points) and 95 s (36 k-points, spin-polarised) on 4 vCPUs (Intel Xeon).", "Our DFT code, r²SCAN+rVV10 single point (10 atoms, 144 k-points): 26 s on 16 vCPUs (Intel Xeon).", "Our DFT code, r²SCAN+rVV10 relaxation, 2 runs (10 atoms): 48 s (81 k-points, 2 steps) and 85 s (36 k-points, 8 steps) on 16 vCPUs (Intel Xeon).", "Our DFT code, r²SCAN+rVV10 single point with band energies (10 atoms, 108 k-points, bands at 125 k-points): 41 s on 16 vCPUs (Intel Xeon).", "Our DFT code, r²SCAN+rVV10 single point with band energies (10 atoms, 108 k-points, bands at 10 k-points): 64 s on 4 vCPUs (Intel Xeon).", "Our DFT code, r²SCAN+rVV10+SOC single point with band energies (10 atoms, 48 k-points, bands at 10 k-points): 93 s on 16 vCPUs (Intel Xeon).", "Together these used 93 vCPU-minutes."]}}